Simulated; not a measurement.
{"formula": "Mg2Rh3Ir3B4", "space_group": "Pm", "property": "electric field gradients and quadrupole couplings", "method": {"name": "r²SCAN", "program": "dft", "known_error": "These runs use's own PAW data, which differ from the ground state's."}, "notes": ["The gradients are for atoms at rest. Vzz is the tensor's principal value of largest size. A coupling is the size of eQVzz/h, for the isotope's tabulated quadrupole moment Q (Stone, IAEA, INDC(NDS)-0833, 2021). A site's number counts its element's sites in the structure's order.", "Spin–orbit coupling is left out, which can move the gradients at and beside Ir. In our tests it moved some heavy elements' by next to nothing, and Bi's in Bi₂Se₃ by over half."], "caution": "Some of these results are doubtful; see the notes after them.", "structure": {"cell": {"a": 5.442, "b": 2.869, "c": 9.638, "beta": 90}, "sites": [["Mg", "1a", 0, 0, 0], ["Mg", "1a", 0.4779, 0, 0.4865], ["Rh", "1b", 0.1646, 0.5, 0.7654], ["Rh", "1b", 0.2937, 0.5, 0.2574], ["Rh", "1b", 0.7941, 0.5, 0.2219], ["Ir", "1b", 0.4892, 0.5, 0.9893], ["Ir", "1b", 0.6631, 0.5, 0.7126], ["Ir", "1b", 0.9934, 0.5, 0.4907], ["B", "1a", 0.0232, 0, 0.3261], ["B", "1a", 0.4438, 0, 0.8239], ["B", "1a", 0.5245, 0, 0.1541], ["B", "1a", 0.9414, 0, 0.6564]], "relaxed_in": "r²SCAN", "starting_structure": "a guess, made by putting other elements into another crystal's structure, and relaxing or resizing it with learned potentials"}, "values": {"sites": {"Mg1": {"Vzz_1e21_V_per_m2": 1.62, "asymmetry": 0.65, "isotope": "25Mg", "quadrupole_coupling_size_MHz": 7.78, "highest_NQR_line_MHz": 2.18}, "Mg2": {"Vzz_1e21_V_per_m2": 1.83, "asymmetry": 0.68, "isotope": "25Mg", "quadrupole_coupling_size_MHz": 8.79, "highest_NQR_line_MHz": 2.45}, "Rh1": {"Vzz_1e21_V_per_m2": -0.83, "asymmetry": 0.99}, "Rh2": {"Vzz_1e21_V_per_m2": -2.47, "asymmetry": 0.14}, "Rh3": {"Vzz_1e21_V_per_m2": -2.36, "asymmetry": 0.51}, "Ir1": {"Vzz_1e21_V_per_m2": 14.9, "asymmetry": 0.06, "Vzz_axis": "at 84° to its shortest bond (to B)", "isotope": "191Ir", "quadrupole_coupling_size_MHz": 294, "highest_NQR_line_MHz": 147}, "Ir2": {"Vzz_1e21_V_per_m2": 12.4, "asymmetry": 0.13, "Vzz_axis": "at 80° to its shortest bond (to B)", "isotope": "191Ir", "quadrupole_coupling_size_MHz": 244, "highest_NQR_line_MHz": 122}, "Ir3": {"Vzz_1e21_V_per_m2": 15.0, "asymmetry": 0.07, "Vzz_axis": "at 81° to its shortest bond (to B)", "isotope": "191Ir", "quadrupole_coupling_size_MHz": 296, "highest_NQR_line_MHz": 148}, "B1": {"Vzz_1e21_V_per_m2": 0.2, "asymmetry": 0.96, "isotope": "11B", "quadrupole_coupling_size_MHz": 0.192, "highest_NQR_line_MHz": 0.11}, "B2": {"Vzz_1e21_V_per_m2": -0.14, "asymmetry": 0.66, "isotope": "11B", "quadrupole_coupling_size_MHz": 0.135, "highest_NQR_line_MHz": 0.072}, "B3": {"Vzz_1e21_V_per_m2": 0.19, "asymmetry": 0.95, "isotope": "11B", "quadrupole_coupling_size_MHz": 0.182, "highest_NQR_line_MHz": 0.104}, "B4": {"Vzz_1e21_V_per_m2": -0.18, "asymmetry": 0.66, "isotope": "11B", "quadrupole_coupling_size_MHz": 0.176, "highest_NQR_line_MHz": 0.094}}}, "ground_state": {"method": "r²SCAN", "program": "dft", "energy_above_hull_meV_per_atom": 0, "magnetic_order": "none"}, "notes_on_the_results": {"notes": ["By Löwdin's projections in the DFT code, Ir1's d orbitals hold 7.98 electrons, and dxy + dx²−y² − (dxz + dyz)/2 − dz² is −0.52, with z along the axis of Vzz; Ir2's d orbitals hold 7.97 electrons, and dxy + dx²−y² − (dxz + dyz)/2 − dz² is −0.50, with z along the axis of Vzz; Ir3's d orbitals hold 7.98 electrons, and dxy + dx²−y² − (dxz + dyz)/2 − dz² is −0.51, with z along the axis of Vzz. These counts move charge from anions to cations, so they compare only between sites with like neighbours, and to about 0.03 electron. A positive imbalance makes Vzz more positive, but uneven p orbitals, which aren't counted, often outweigh it.", "The gradient at Ir1, Ir2 and Ir3 is less sure than the known error says.", "At Mg1, Mg2, Rh1, Rh2, Rh3, B1, B2, B3 and B4, a coarser mesh of k-points may change the gradient by up to a quarter, or by 0.04 × 10²¹ V/m² where it is small.", "Where the asymmetry is near 1, Vzz's sign and axis say little."]}, "run_times": {"this_property": ["r²SCAN single point with electric field gradients (12 atoms, 1,224 k-points): 78 s on 4 vCPUs (Intel Xeon).", "r²SCAN single point with electric field gradients on a coarser k-mesh as a check (12 atoms, 616 k-points): 87 s on 4 vCPUs (Intel Xeon).", "r²SCAN single point (12 atoms, 616 k-points): 24 s on 16 vCPUs (AMD EPYC).", "Together these used 17 vCPU-minutes."]}}